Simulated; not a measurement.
{"formula": "Cs4RbK3F8", "space_group": "R-3m", "property": "electric field gradients and quadrupole couplings", "method": {"name": "r²SCAN", "program": "dft", "known_error": "In our tests on 74 crystals, 83 quadrupole couplings of various elements lay typically 10% from the measured ones, and within 25% four times in five, though small ones can be far off."}, "notes": ["The gradients are for atoms at rest. Vzz is the tensor's principal value of largest size. A coupling is the size of eQVzz/h, for the isotope's tabulated quadrupole moment Q (Stone, IAEA, INDC(NDS)-0833, 2021). A site's number counts its element's sites in the structure's order.", "The remaining notes are on the crystal's structure and ground state.", "The gap of a halide in r²SCAN is typically 25 to 35% too narrow, by our tests."], "structure": {"cell": {"a": 8.053, "c": 19.868}, "sites": [["Cs", "3a", 0, 0, 0], ["Cs", "9e", 0.5, 0, 0], ["Rb", "3b", 0, 0, 0.5], ["K", "9d", 0.5, 0, 0.5], ["F", "6c", 0, 0, 0.2403], ["F", "18h", 0.1633, 0.8367, 0.0923]], "relaxed_in": "r²SCAN", "starting_structure": "a calculated one from the Alexandria database"}, "values": {"sites": {"Cs1": {"Vzz_1e21_V_per_m2": -8.51, "asymmetry": 0.0, "isotope": "133Cs", "quadrupole_coupling_size_MHz": 0.706, "highest_NQR_line_MHz": 0.151}, "Cs2": {"Vzz_1e21_V_per_m2": -6.48, "asymmetry": 0.32, "isotope": "133Cs", "quadrupole_coupling_size_MHz": 0.537, "highest_NQR_line_MHz": 0.114}, "Rb": {"Vzz_1e21_V_per_m2": 4.23, "asymmetry": 0.0, "isotope": "87Rb", "quadrupole_coupling_size_MHz": 13.7, "highest_NQR_line_MHz": 6.83}, "K": {"Vzz_1e21_V_per_m2": 1.36, "asymmetry": 0.32, "Vzz_axis": "at 61° to its shortest bond (to F)", "isotope": "39K", "quadrupole_coupling_size_MHz": 1.98, "highest_NQR_line_MHz": 1.01}, "F1": {"Vzz_1e21_V_per_m2": -0.13, "asymmetry": 0.0}, "F2": {"Vzz_1e21_V_per_m2": -0.63, "asymmetry": 0.21}}}, "ground_state": {"method": "r²SCAN", "program": "dft", "energy_above_hull_meV_per_atom": 21, "magnetic_order": "none"}, "run_times": {"this_property": ["r²SCAN single point with electric field gradients (16 atoms, 5×5×5 k-mesh): 18 s on 4 vCPUs (Intel Xeon)."]}}